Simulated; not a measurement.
{"formula": "SrAu6In4", "space_group": "P-6", "property": "surface energy and work function", "of": {"face": "(0 0 0 1)", "terminations": ["SrAu3In, with Au3In3 at 2.25 Å beneath it as cut", "Au3In3, with SrAu3In at 2.26 Å beneath it as cut"]}, "method": {"name": "r²SCAN on a slab", "program": "dft", "known_error": "In our r²SCAN tests, work functions were 0.2 eV too low on average and up to 0.7 (37 faces of 16 crystals), and five elements' mean surface energies within 21% of measurement; compounds' are untested."}, "notes": ["The surface stress is rough: in our test on one face of a metal, it went from 0.8 to 1.9 N/m with the mesh and the thickness.", "The cut breaks 16.7 Au–In (2.88 to 2.98 Å), 5.6 Au–Au (2.85 Å), 5.6 Sr–Au (3.54 Å) and 5.6 Sr–In (3.63 Å) bonds per nm², for the two new faces together.", "The slab's two sides differ, so its energy and stress are their means, and any pair of numbers is in the order of the terminations.", "The slab is bare and stoichiometric. A learned potential (PET-OMat) chose its cut and starting positions, from which r²SCAN relaxed it, with its middle held. A reconstruction may have been missed, and no other thickness was tried.", "The values leave out spin–orbit coupling."], "structure": {"cell": {"a": 7.885, "c": 4.509}, "sites": [["Sr", "1a", 0, 0, 0], ["Au", "3j", 0.4711, 0.1013, 0], ["Au", "3k", 0.1292, 0.3914, 0.5], ["In", "1c", "1/3", "2/3", 0], ["In", "3k", 0.404, 0.2871, 0.5]], "relaxed_in": "r²SCAN", "starting_structure": "a calculated one from the Alexandria database", "slab": {"atoms": 33, "thickness_A": 13.5, "surface_cell": {"a": 7.89, "b": 7.89, "gamma": 120.0}}}, "values": {"mean_surface_energy_J_per_m2": 0.76, "work_function_eV": [3.85, 4.41], "mean_tensile_surface_stress_averaged_over_directions_N_per_m": 1.5, "outer_atoms_move_out_from_slab_middle_A": [{"Sr": -0.14, "Au": 0.03, "In": 0.02}, {"Au": -0.16, "In": 0.19}]}, "ground_state": {"method": "r²SCAN", "program": "dft", "energy_above_hull_meV_per_atom": 34, "magnetic_order": "none"}, "run_times": {"this_property": ["The learned potential PET-OMat, first guess at the structure, which DFT may not use (11 atoms): 11 s on 4 vCPUs (AMD EPYC).", "The learned potential PET-OMat, screening and relaxations of candidate slabs, 3 runs (at most 112 atoms): from 77 s (1 face) to 3.8 min (14 faces) on 16 vCPUs, summing to 6.7 min.", "r²SCAN relaxation in a fixed cell, 5 runs (cell with vacuum): from 74 s (33 atoms, 25 k-points, 5 steps) to 8.9 min (66 atoms, 16 k-points, 6 steps) on 16 vCPUs (Intel Xeon), summing to 17 min.", "r²SCAN single point, 10 runs: from 24 s (11 atoms, 735 k-points) to 6.8 min (66 atoms, 24 k-points, cell with vacuum) on 16 vCPUs (Intel Xeon), summing to 21 min.", "Together these used 12 vCPU-hours.", "These runs were for 5 cuts of its faces together."]}}